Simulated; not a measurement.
{"formula": "Cs2ZnOs(CN)6", "space_group": "Fm-3m", "property": "Mössbauer parameters", "of": {"nucleus": "189Os"}, "method": {"name": "r²SCAN", "program": "dft", "known_error": "In our tests its isomer shifts missed 5 measured ones by 0.18 mm/s on average, of a range of 5.3."}, "notes": ["The parameters are for atoms at rest. They are calculated with harder PAW data than usual. Velocities are for the γ ray of 36.2 keV.", "The isomer shift is against a source of ¹⁸⁹Ir, from the density at the nucleus by a straight line that is fitted to the measured shifts of 5 sites. So few sites, none of them in an alloy, make the known error itself unsure, and three of them are complex ions, which we calculated in salts of our own choice.", "The values leave out spin–orbit coupling.", "The remaining notes are on the crystal's structure and ground state.", "The gap in r²SCAN is typically 20 to 30% too narrow, by our tests.", "With spin–orbit coupling a gap in r²SCAN is usually too narrow, so it needn't be nearer the real one than the gap without."], "values": {"sites": {"Os": {"isomer_shift_mm_per_s": 0.09, "quadrupole_coupling_mm_per_s": 0}}}, "structure": {"cell": {"a": 10.614}, "sites": [["Cs", "8c", 0.25, 0.25, 0.25], ["Zn", "4a", 0, 0, 0], ["Os", "4b", 0.5, 0.5, 0.5], ["C", "24e", 0.31, 0, 0], ["N", "24e", 0.2, 0, 0]], "relaxed_in": "r²SCAN", "starting_structure": "a calculated one from the Materials Cloud three-dimensional crystals database, as copied in the data set Massive Atomic Diversity"}, "ground_state": {"method": "r²SCAN", "program": "dft", "energy_above_hull_meV_per_atom": 0, "magnetic_order": "none"}, "notes_on_the_results": {"notes": ["By Löwdin's projections, Os's d orbitals hold 6.77 electrons. These counts move charge from anions to cations, so they compare only between sites with like neighbours, and to about 0.03 electron."]}, "run_times": {"this_property": ["r²SCAN single point with electric field gradients (16 atoms, 5×5×5 k-mesh, 800 eV cutoff): 17 s on 4 vCPUs (AMD EPYC).", "r²SCAN single point (16 atoms, 5×5×5 k-mesh): 8 s on 4 vCPUs (AMD EPYC).", "Together these used 1.7 vCPU-minutes."]}}